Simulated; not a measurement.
{"formula": "ScSb3Te6", "space_group": "R-3m", "property": "point defect", "of": {"defect": "interstitial Sb"}, "method": {"name": "HSE06 supercell at one k-point, with the atoms relaxed from where r²SCAN+rVV10 left them after a search in PBEsol, and corrected for its size, with r²SCAN+rVV10's changes of energy in a larger supercell of 120 atoms", "program": "VASP 6.6.1, with our DFT code for the band gap and the permittivities, and pydefect 0.10.1 for the correction", "known_error": "This sort of defect wasn't checked systematically, but donors' levels deeper than 0.1 eV were 0.3 eV from measured ones on average, and anion vacancies' 0.5 eV; those tests had no larger supercell and no relaxation in the hybrid."}, "notes": ["Charges from +3 to +1 were calculated, in a supercell of 60 atoms whose images lie 11.5 Å apart. There, at one mean-value k-point, away from Γ, VASP relaxed 28 defect structures with PBEsol, and then, with r²SCAN+rVV10, the best at each charge that the defect held. A relaxation stops, often at its first step in the second functional, once it is predicted to gain under 4 meV more in the first or 8 meV in the second, and that gain is counted. One that runs out of steps may have up to 50 meV left. The size correction (after Kumagai and Oba) uses a static permittivity of 17 to 76 by axis.", "Each charge's spin was chosen in PBEsol, at a k-point that splits degenerate levels, so a higher one may be the true one. Only its likeliest places were calculated, so a lower one may have been missed. Only the nearest neighbours are listed, so longer bonds may be left out.", "The remaining notes are on the crystal's structure and ground state.", "Without spin–orbit coupling, a narrow gap in r²SCAN+rVV10 of a compound of Sb, Te, Hg or Tl can be too wide as well as too narrow."], "caution": "Some of these results are doubtful; see the notes after them.", "values": {"host_band_gap_eV": 1.02, "stable_charges": null, "transition_levels": [{"charges": "+3/+1", "above_valence_band_eV": 0.71, "below_conduction_band_eV": 0.31}, {"charges": "+1/0", "above_valence_band_eV": null, "below_conduction_band_eV": null}]}, "structure": {"cell": {"a": 8.486, "c": 31.159}, "sites": [["Sc", "6c", 0, 0, 0.3897], ["Sb", "18h", 0.166, 0.834, 0.9348], ["Te", "3a", 0, 0, 0], ["Te", "6c", 0, 0, 0.2133], ["Te", "9e", 0.5, 0, 0], ["Te", "18h", 0.1575, 0.8425, 0.5524]], "relaxed_in": "r²SCAN+rVV10", "starting_structure": "an ordered model of a disordered alloy, made by putting other elements into a structure from the Materials Project or the Crystallography Open Database and relaxing it with the learned potential PET-OMat"}, "ground_state": {"method": "r²SCAN+rVV10", "program": "our DFT code", "energy_above_hull_meV_per_atom": 8, "magnetic_order": "none"}, "notes_on_the_results": {"notes": ["VASP then relaxed the perfect cell and three of the defect's structures in HSE06, on the same lattice but without dispersion forces. The perfect cell's atoms moved by up to 0.07 Å, which gained 0.12 eV, and the defect's structures were given the same moves beforehand. The valence-band top is the perfect cell's highest level, moved by r²SCAN's step from its k-point to the true top. The gap of 1.02 eV is HSE06's by our DFT code on r²SCAN's structure, plus the 0.04 eV by which relaxing widened it at the cell's k-point. These values leave out spin–orbit coupling, which narrows the ground state's gap by 0.08 eV.", "The study in r²SCAN has these doubts. No charge more negative than +1 was calculated. The defect may rearrange again to take more carriers, so which of those are stable isn't known. The hybrid started only from its structures, so a level beside a charge of 0 isn't settled here either.", "With r²SCAN+rVV10, VASP also relaxed the states that are stable or nearly so in a larger supercell, of 120 atoms whose images lie 16.6 Å apart, and corrected them likewise. That changed their energies by +0.39 eV at +3, +0.11 eV at +2 and +0.11 eV at +1. HSE06 wasn't run in that cell, and its energies at those charges are given the same changes. A still larger cell might move a level by up to as much again, either way.", "As the Fermi level rises through the gap, the defect's charge seems to go from +3 to +1, then 0. (+3/+1) lies 0.71 eV above the valence-band top and 0.31 eV below the conduction-band bottom. It takes more than one electron at once (negative U), and there the charge +2 lies 0.27 eV higher. (+1/0) is shallow: no supercell had that charge, and a hydrogen-like model with a calculated band mass of 0.54 free-electron masses binds it by under 0.01 eV. No negative state was found to be stable in the gap.", "Counting from the valence-band top, the study from r²SCAN+rVV10's energies, in HSE06's gap of 0.98 eV on r²SCAN's structure, has (+3/+1) at 0.62 eV; (+1/0) shallow, under 0.01 eV from the conduction-band bottom by a hydrogen-like model. Not all of that study's levels are settled.", "At a charge of +3, it has 6 Te at 2.96 to 3.00 Å and 2 Sc at 3.59 Å. At a charge of +1, it has 4 Te at 2.77 to 3.27 Å and 1 Sb at 2.85 Å, and one Te atom has moved 0.8 Å away from it.", "The defect's own relaxation in HSE06 gained 0.03 eV at +3, 0.05 eV at +2 and 0.05 eV at +1.", "The following capture's numbers are only for information, and aren't settled, since one of its two states isn't counted as stable. At a charge of +2 the defect can capture an electron from the conduction-band bottom, which frees 0.57 eV. The atoms then move, by 5.2 amu^½ Å in mass-weighted distance, and give 0.32 eV to phonons, so the emission peaks at 0.26 eV. By the forces that set off that motion, the phonons' mean energy is 12 meV, and so the Huang–Rhys factor is 26. That makes the band 0.15 eV wide at half its height in the cold, and 0.30 eV at 300 K. The two states' parabolas cross 0.05 eV up, which is the classical barrier to capture without light. Any error in HSE06's gap passes into these energies. This capture is at the level (+2/+1), 0.45 eV above the valence-band top and 0.57 eV below the conduction-band bottom. That isn't among the levels above, since the state at a charge of +2 misses being stable by 0.27 eV where it comes nearest. In that state, with one unpaired electron and 33% of the atoms' spin on two Sb, it has 4 Te at 2.80 to 3.11 Å and 1 Sb at 3.10 Å.", "No run was made at a charge of 0, so a deeper state there isn't ruled out. No run was made at a negative charge, since the search stops where PBEsol shows no level of the defect's own for more electrons, so such a state isn't ruled out. The search stops at a charge of +3, though the defect has more electrons to lose. So a level may be missing where the Fermi level is low."]}, "run_times": {"this_property": ["Our DFT code, r²SCAN single point (20 atoms, 16 k-points): 10 s on 4 vCPUs (AMD EPYC).", "Our DFT code, r²SCAN single point (20 atoms, 108 k-points): 12 s on 16 vCPUs (AMD EPYC).", "Our DFT code, r²SCAN single point with band energies, 2 runs (20 atoms, 49 k-points): 12 s (bands at 19 k-points) and 15 s (bands at 39 k-points) on 16 vCPUs (AMD EPYC).", "Our DFT code, r²SCAN single point with band energies (20 atoms, 36 k-points, bands at 4 k-points): 14 s on 4 vCPUs (AMD EPYC).", "Our DFT code, HSE06 single point with band energies (20 atoms, 25 k-points, bands at 4 k-points): 2.4 min on 32 vCPUs (AMD EPYC).", "Our DFT code, r²SCAN DFPT Γ-point phonons, permittivity and Born charges with their ground state (20 atoms, 49 k-points, 196-point k-mesh for the density and further k-points of its own for the field's response): 9.3 min on 16 vCPUs (AMD EPYC).", "pydefect, finite-size charge corrections, 39 runs: 2 to 3 s each on 4 vCPUs, summing to 98 s.", "Its runs, timed or not, include those on the perfect crystal, and the semilocal search for the defect's structures."]}}